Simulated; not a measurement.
{"formula": "TiO2", "space_group": "P4_2/mnm", "property": "the formation energy and the cohesive energy", "method": {"name": "the RPA on formation and cohesion, starting from the crystal as relaxed in r²SCAN", "program": "VASP 6.6.1", "as_run": ["VASP calculated the energy by the RPA, with exact exchange, on r²SCAN's orbitals, for the structure that r²SCAN relaxed, and moved no atom."], "by_quantity": ["formation energy: RPA; from hcp Ti", "cohesive energy: RPA"], "in_general": "Exact exchange plus correlation in the random-phase approximation (RPA), on r²SCAN's orbitals, for the relaxed crystal, its elements and most free atoms, without vibrations. It takes metals and magnets. In our tests it missed 41 measured formation enthalpies by 0.05 eV per atom on average, and r²SCAN by 0.07. Twelve light insulators' cohesive energies were 0.1 to 0.4 eV per atom below the measurements in Goldzak et al. (2022). VASP gives the exchange and correlation energies. In a second check, our DFT code repeats them for the crystal and most elements, but no free atom. Our own scripts combine and extrapolate runs with several cutoffs, k-meshes, boxes and frozen cores.", "caveats": ["In our tests the RPA bound most nonmagnetic oxides and fluorides too weakly, usually by under 0.1 eV per atom, and at worst by about 0.2.", "The error is judged from the changes with the k-mesh and from tests against a second program. The cohesive energy's error also has an allowance for the free atoms, which is largest, and partly a guess, for an open d shell. Both errors leave out the RPA's own error.", "The RPA's orbitals, r²SCAN's and not PBEsol's, were chosen here partly because they matched measured energies and volumes slightly better, in tests that may have included this crystal."]}, "notes": ["VASP calculated the energy by the RPA, with exact exchange, on r²SCAN's orbitals, for the structure that r²SCAN relaxed, and moved no atom.", "The error is judged from the changes with the k-mesh and from tests against a second program. The cohesive energy's error also has an allowance for the free atoms, which is largest, and partly a guess, for an open d shell. Both errors leave out the RPA's own error. Between two forms of one formula the elements cancel, which usually leaves an error of 0.01 to 0.025 eV per atom. The calculations went as far as 63 k-points for TiO₂."], "structure": {"cell": {"a": 4.597, "c": 2.953}, "sites": [["Ti", "2a", 0, 0, 0], ["O", "4f", 0.3046, 0.3046, 0]], "relaxed_in": "r²SCAN", "starting_structure": "a measured one from the Crystallography Open Database"}, "values": {"formation_energy_by_the_RPA_in_eV_per_atom": "-3.19 (from hcp Ti)", "cohesive_energy_by_the_RPA_in_eV_per_atom": 6.36}, "notes_on_the_results": {"notes": ["Formation energy by the RPA: −3.19 ± 0.03 eV per atom, from hcp Ti (space group P6_3/mmc) and O₂ molecules, whose energies were found beforehand. Solid Ti is as r²SCAN+rVV10 relaxed it.", "r²SCAN itself gives a formation energy of −3.312 eV per atom, from ω-Ti (space group P6/mmm, lower in r²SCAN than its usual form). From the RPA's forms of the elements it would give about −3.32. In our tests the RPA bound most nonmagnetic oxides and fluorides too weakly, usually by under 0.1 eV per atom, and at worst by about 0.2.", "Cohesive energy by the RPA: 6.36 ± 0.21 eV per atom, from free atoms, without zero-point motion. For comparison, it gives 4.6 ± 0.6 for hcp Ti and 2.46 for O₂ molecules, in eV per atom.", "r²SCAN itself gives a cohesive energy of 6.77 eV per atom. On the same structure as the RPA, exact exchange alone gives 3.2 eV per atom."], "on_the_method": {"uncertainty_of_the_calculation": {"formation energy": "0.03 eV per atom", "cohesive energy": "0.21 eV per atom"}}}, "run_times": {"this_calculation": ["Choice of k-meshes: 1 s on 4 vCPUs (AMD EPYC).", "VASP, r²SCAN ground state, 4 runs (6 atoms): from 15 s (36 k-points) to 39 s (432 k-points) on 16 vCPUs (AMD EPYC), summing to 1.7 min.", "VASP, RPA@r²SCAN total energy with its ground state (6 atoms, 12 k-points, 540 eV cutoff, all bands, 360 eV response cutoff): 8.4 min on 16 vCPUs (AMD EPYC).", "VASP, RPA@r²SCAN total energy at reduced cutoffs with its ground state, 3 runs (6 atoms, 400 eV cutoff, bands to 220 eV, 150 eV response cutoff): from 47 s (12 k-points) to 3.7 min (63 k-points) on 16 vCPUs, summing to 7.3 min.", "Together these used 4.7 vCPU-hours."]}}